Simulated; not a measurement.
{"material": "amorphous Sn₇₅Zn₁₅In₁₀ oxide", "family": "amorphous oxide semiconductors", "design": {"base": "Sn", "second": "Zn", "second_percent": 15, "third": "In", "third_percent": 10, "fourth": null, "fourth_percent": 0}, "nominal_atomic_percent": {"In": 3.57, "O": 64.29, "Sn": 26.79, "Zn": 5.36}, "method": "One cell of this glass, which learned potentials quenched from the melt and DFT then relaxed. One cell's values scatter about the glass's. Springs kept the hot anions from pairing. So fast a quench leaves more disorder than a real glass has, and the composition may really crystallise or unmix. VASP then calculated the cells in r²SCAN+rVV10 at one k-point, without spin. A cell counts as relaxed if no force is over 0.15 eV/Å. A learned potential proposes how the ions follow a strain or a field, and directions in which it slides are pinned. That can leave one cell's modulus a fifth too high. The moduli are Voigt's averages, an upper bound. Neighbours are counted within 1.32 times the cation's usual distance to its three nearest anions, and their means are over the cations. The mean bond length averages each kind of bond's median. The formation energy is from the elements' crystals and molecules, whose runs had their own cutoff and k-meshes, with no correction. The electrons' responses are plain r²SCAN's. ε∞ is from our DFT code, by perturbation theory on a 3×3×3 mesh, with the cells as VASP had relaxed them. The ions' part of κ is VASP's, with Born charges from a finite field at one k-point. The spectrum is VASP's, of independent electrons on a 3×3×3 mesh, with the empty bands raised by HSE06's shift. Tauc's line is fitted where α is 30,000 to 200,000 per cm, and no gap is given where it ends well below the cells' lowest transitions. The index is at 633 nm, from our DFT code's ε∞, with that spectrum's dispersion.", "check_against_measurements": {"summary": "Against measurements on dense films and bulk glasses of oxides and oxynitrides, this method's mean error, and its root-mean-square error in a change, were: density 1% low and 5% (45 cases); Young's modulus 18% low and 21% (29 cases); index 1% high and 3% (34 cases); dielectric constant κ 3% low and 37% (76 cases); Tauc gap 13% low and 23% (31 cases, and 1 with no value). Over amorphous materials of all sorts, they were 1% high and 2% for 50 bond lengths, and 1% high and 13% for 53 coordination numbers. No formation energy or thermal conductivity was compared. Those cases had ε∞ from VASP's finite field at one k-point, so the index and κ with our DFT code's ε∞ haven't been compared with measurements.", "properties": {"density": {"bar": "met", "least_change_taken_as_resolved": "12%"}, "Young's modulus": {"bar": "missed, with an error in a change of 21% (23% among films), against a bar of 11% and 64% for predicting no change", "least_change_taken_as_resolved": "26%"}, "refractive index": {"bar": "missed, with an error in a change of 4.1% among films, against a bar of 3.5% and 19% for predicting no change", "least_change_taken_as_resolved": "7%"}, "dielectric constant κ": {"bar": "missed, with an error in a change of 37% (45% among films), against a bar of 15% and 90% for predicting no change", "least_change_taken_as_resolved": "57%"}, "mean bond length": {"bar": "missed, with an error in a change of 2.7% among films, against a bar of 2% and 22% for predicting no change", "least_change_taken_as_resolved": "4%"}, "mean coordination number": {"bar": "missed, with an error in a change of 13% (15% among films), against a bar of 10% and 69% for predicting no change", "least_change_taken_as_resolved": "17%"}}}, "atoms_in_the_cell": {"In": 4, "O": 65, "Sn": 27, "Zn": 5}, "density_g_per_cm3": 6.662, "youngs_modulus_gpa": 120.477, "mean_coordination": 5.75, "mean_bond_length_angstrom": 2.08, "formation_energy_ev_per_atom": -1.749, "static_dielectric_constant": 16.441, "refractive_index": 2.151, "bulk_modulus_gpa": 113.555, "shear_modulus_gpa": 45.526, "electronic_dielectric_constant": 4.39, "hse06_gap_between_levels_at_gamma_ev": 2.336, "failures": [], "structure_from_the_learned_potential": {"cubic_cell_side_angstrom": 10.86, "positions_angstrom": {"In": [[2.164, 4.252, 4.315], [2.052, 6.11, 1.324], [1.851, 9.273, 0.665], [8.686, 7.813, 1.099]], "O": [[8.069, 9.458, 2.18], [8.17, 10.74, 7.957], [10.263, 4.352, 8.812], [3.074, 5.78, 3.269], [4.421, 3.241, 1.451], [4.333, 6.346, 8.659], [6.061, 9.705, 10.167], [6.514, 0.366, 6.038], [0.697, 10.238, 4.404], [1.636, 8.478, 8.346], [10.509, 8.089, 3.467], [10.029, 9.413, 6.762], [4.881, 1.077, 10.822], [2.135, 8.082, 5.649], [3.8, 3.734, 7.219], [6.067, 8.868, 5.35], [6.476, 4.402, 2.885], [2.069, 0.01, 2.047], [0.865, 7.434, 0.118], [3.398, 1.042, 5.707], [5.222, 9.867, 1.974], [8.836, 6.145, 2.285], [9.829, 3.577, 0.851], [4.961, 4.117, 9.687], [1.87, 5.765, 7.854], [6.706, 5.775, 5.606], [9.962, 1.064, 2.097], [4.008, 6.424, 5.857], [6.574, 3.297, 6.659], [10.592, 10.04, 9.369], [2.544, 0.179, 10.334], [2.851, 8.035, 2.175], [7.287, 5.567, 8.581], [8.206, 0.029, 10.651], [6.609, 7.319, 0.433], [2.103, 2.881, 8.912], [7.376, 8.28, 7.619], [10.329, 1.703, 9.574], [4.32, 6.13, 0.67], [1.055, 0.789, 7.038], [9.322, 3.631, 3.59], [8.915, 1.991, 6.869], [6.827, 1.861, 1.584], [4.332, 3.738, 4.478], [10.606, 9.57, 1.213], [1.351, 2.369, 0.875], [3.653, 8.649, 10.527], [5.293, 7.216, 3.123], [4.047, 1.241, 3.002], [4.886, 0.782, 8.023], [1.228, 3.629, 6.097], [8.989, 7.85, 9.969], [1.898, 4.801, 10.574], [3.721, 9.668, 4.438], [8.805, 10.627, 4.649], [7.244, 2.434, 9.353], [4.146, 9.175, 7.649], [7.18, 4.468, 0.18], [7.101, 2.103, 4.236], [9.08, 4.767, 6.324], [0.786, 4.775, 2.656], [10.083, 6.85, 7.63], [0.384, 6.166, 5.238], [1.517, 2.265, 3.746], [8.557, 7.653, 5.275]], "Sn": [[10.083, 0.324, 0.138], [4.837, 8.092, 1.217], [0.499, 3.352, 10.156], [7.892, 9.565, 6.05], [4.267, 10.3, 9.459], [0.069, 2.814, 2.462], [2.391, 2.198, 7.027], [8.259, 3.17, 5.378], [3.043, 7.458, 7.43], [5.145, 4.662, 6.07], [8.215, 4.297, 1.919], [5.892, 5.944, 10.011], [6.852, 1.482, 7.655], [3.158, 4.654, 8.982], [6.736, 10.685, 1.07], [2.412, 0.349, 4.001], [10.151, 0.427, 7.746], [4.766, 10.294, 6.081], [5.518, 2.565, 3.213], [9.896, 10.073, 3.129], [0.136, 5.119, 6.994], [3.176, 1.406, 1.08], [8.083, 6.538, 6.971], [0.158, 8.327, 5.408], [10.821, 7.985, 9.2], [3.511, 7.636, 4.145], [5.911, 2.806, 10.85]], "Zn": [[7.723, 9.263, 9.268], [6.769, 7.347, 4.358], [4.84, 5.296, 2.386], [8.367, 4.007, 9.09], [10.308, 6.073, 3.543]]}}, "structure_relaxed_by_dft": {"cubic_cell_side_angstrom": 10.784, "positions_angstrom": {"In": [[2.052, 4.262, 4.347], [2.134, 6.031, 1.307], [1.777, 9.176, 0.687], [8.699, 7.779, 1.14]], "O": [[8.087, 9.219, 2.666], [8.261, 10.683, 8.148], [10.186, 4.301, 8.737], [3.082, 5.698, 3.195], [4.414, 3.441, 1.52], [4.301, 6.449, 8.596], [5.791, 10.041, 9.237], [6.524, 0.504, 6.382], [0.679, 10.29, 4.508], [1.892, 8.532, 8.421], [10.624, 7.998, 3.542], [10.047, 9.504, 6.71], [4.669, 1.339, 10.588], [2.048, 7.992, 5.567], [3.99, 3.809, 7.19], [6.344, 9.112, 5.125], [6.402, 4.303, 3.225], [1.841, 0.009, 1.984], [0.918, 7.348, 0.119], [3.51, 1.079, 5.447], [5.349, 10.02, 1.752], [8.611, 6.09, 2.4], [9.683, 3.556, 0.921], [4.883, 4.23, 9.664], [1.854, 5.796, 7.763], [6.642, 6.041, 5.566], [9.739, 0.944, 2.089], [4.012, 6.382, 5.7], [6.68, 3.152, 6.064], [10.585, 9.933, 9.374], [2.292, 0.14, 10.2], [2.868, 8.01, 2.129], [7.171, 5.425, 8.436], [7.899, 10.512, 0.202], [6.614, 7.666, 0.135], [2.104, 2.925, 8.876], [7.373, 8.204, 7.634], [10.176, 1.663, 9.602], [4.425, 6.249, 0.652], [1.38, 0.668, 7.245], [9.017, 3.151, 3.621], [9.228, 2.042, 6.801], [6.982, 2.166, 1.513], [4.155, 3.659, 4.537], [10.377, 9.362, 1.258], [1.292, 2.404, 0.894], [3.683, 8.722, 10.487], [5.337, 7.28, 3.057], [3.848, 1.246, 2.773], [4.288, 0.994, 7.925], [1.407, 3.489, 6.185], [9.036, 7.691, 9.913], [1.874, 4.818, 10.488], [3.714, 9.564, 4.235], [8.749, 0.086, 4.736], [7.077, 2.504, 9.208], [4.129, 9.17, 7.222], [6.908, 4.673, 0.425], [6.54, 1.199, 3.819], [9.0, 4.757, 6.472], [0.708, 4.7, 2.645], [10.272, 6.961, 7.428], [0.444, 5.868, 5.144], [1.399, 2.247, 3.756], [8.685, 7.723, 5.327]], "Sn": [[9.814, 0.2, 0.133], [4.882, 8.199, 1.21], [0.448, 3.362, 10.109], [7.991, 9.588, 6.258], [3.74, 10.111, 9.04], [10.756, 2.742, 2.473], [2.716, 2.112, 7.087], [8.047, 2.008, 5.144], [3.085, 7.403, 7.255], [5.3, 4.632, 5.887], [8.031, 4.15, 2.015], [5.905, 5.995, 9.892], [6.419, 0.888, 8.346], [3.143, 4.698, 8.88], [7.042, 0.124, 2.028], [2.343, 0.378, 3.909], [10.281, 0.511, 7.756], [4.855, 10.317, 5.716], [5.217, 2.614, 3.205], [9.985, 9.954, 3.238], [0.169, 4.92, 6.95], [3.023, 1.358, 0.908], [8.057, 6.47, 6.944], [0.051, 7.997, 5.569], [0.093, 7.926, 9.133], [3.454, 7.54, 4.057], [5.818, 2.939, 0.02]], "Zn": [[7.488, 8.999, 9.436], [6.92, 7.482, 4.199], [4.954, 5.33, 2.316], [8.306, 3.609, 8.035], [10.244, 6.021, 3.443]]}}, "run_times": ["r²SCAN response to a field in our DFT code, 4 runs (98 to 103 atoms): 29 to 31 s each on one H100."]}